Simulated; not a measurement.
{"formula": "La2PtAuZn4", "space_group": "Amm2", "property": "Mössbauer parameters", "of": {"nucleus": "197Au"}, "method": {"name": "r²SCAN", "program": "dft", "known_error": "Those of linear gold(I) were 11 to 38% too small, and those of square-planar gold(III) up to 1.9 mm/s off, most of all where the measured one is near zero."}, "notes": ["Spin–orbit coupling is left out, which can move the gradients at and beside Pt and Au. In our tests it moved some heavy elements' by next to nothing, and Bi's in Bi₂Se₃ by over half.", "The line was fitted to shifts from −1.47 to +2.45 mm/s, so one outside that range may be further off."], "values": {"sites": {"Au": {"isomer_shift_mm_per_s": null, "quadrupole_splitting_mm_per_s": 3.37, "Vzz_1e21_V_per_m2": 31.4, "asymmetry": 0.25, "Vzz_axis": "along c (towards a neighbouring La)"}}}, "structure": {"cell": {"a": 7.06, "b": 4.538, "c": 10.065}, "sites": [["La", "2a", 0, 0, 0], ["La", "2b", 0.5, 0, 0.1669], ["Pt", "2a", 0, 0, 0.2872], ["Au", "2b", 0.5, 0, 0.873], ["Zn", "4c", 0.1843, 0, 0.7127], ["Zn", "4c", 0.3091, 0, 0.4499]], "relaxed_in": "r²SCAN", "starting_structure": "a calculated one from the Open Quantum Materials Database"}, "ground_state": {"method": "r²SCAN", "program": "dft", "energy_above_hull_meV_per_atom": 24, "magnetic_order": "none"}, "notes_on_the_results": {"notes": ["The parameters are for atoms at rest. Velocities are for the γ ray of 77.3 keV. The splitting has the sign of eQVzz, for the ground level's tabulated quadrupole moment Q of +547 mb (Stone, IAEA, INDC(NDS)-0833, 2021).", "At Au the isomer shift comes out as +5.43 mm/s.", "By Löwdin's projections in the DFT code, Au's d orbitals hold 9.64 electrons, and dxy + dx²−y² − (dxz + dyz)/2 − dz² is +0.04, with z along the axis of Vzz. These counts move charge from anions to cations, so they compare only between sites with like neighbours, and to about 0.03 electron. A positive imbalance makes Vzz more positive, but uneven p orbitals, which aren't counted, often outweigh it.", "The isomer shift is against a source in Pt, from the density at the nucleus by a straight line that is fitted to the measured shifts of 12 sites. It misses those by nearly a fifth of their range, so the shift isn't given as a value."]}, "run_times": {"this_property": ["r²SCAN single point with electric field gradients (8 atoms, 2,700 k-points): 4.0 min on 4 vCPUs (Intel Xeon).", "r²SCAN single point with electric field gradients on a coarser k-mesh as a check (8 atoms, 1,344 k-points): 83 s on 4 vCPUs (AMD EPYC).", "r²SCAN single point (8 atoms, 576 k-points): 56 s on 4 vCPUs (AMD EPYC).", "Together these used 25 vCPU-minutes."]}}